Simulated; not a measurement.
{"formula": "Rh6In3Sn2B2", "space_group": "P-62m", "property": "Bader charges", "method": {"name": "r²SCAN, with Bader's analysis of the density", "program": "our DFT code", "known_error": "In our tests on over 100 crystals, our DFT code's and VASP's mean charges of an element differed by 0.01 e in the median, and by about 0.3 e at most, in perchlorates, where our DFT code's match a calculation with all the electrons."}, "notes": ["Sites are numbered by element in the order of the structure's list, and are given only where an element's atoms differ by 0.05 e or more.", "A Bader charge is not an oxidation state: in a salt it's usually smaller, and in an alloy it also counts how the atoms share the space.", "Our own script averages the atoms' charges, and gives any maximum of the density on a bond between two like atoms of a non-metal or metalloid to those atoms.", "Electrons between the atoms, as in an electride, count as an atom's unless the density has a maximum there.", "The values leave out spin–orbit coupling."], "structure": {"cell": {"a": 6.567, "c": 5.618}, "sites": [["Rh", "6i", 0.2519, 0, 0.2577], ["In", "3f", 0.5941, 0, 0], ["Sn", "2d", "1/3", "2/3", 0.5], ["B", "1a", 0, 0, 0], ["B", "1b", 0, 0, 0.5]], "relaxed_in": "r²SCAN", "starting_structure": "a calculated one, made by putting other elements into a structure from the Materials Project or the Crystallography Open Database and relaxing it with the learned potential PET-OMat"}, "values": {"mean_charges_e": {"Rh": -0.56, "In": 0.68, "Sn": 0.56, "B": 0.08}, "charges_of_unlike_sites_e": {"B1": 0.04, "B2": 0.13}, "mean_basin_volumes_Å3": {"Rh": 17.4, "In": 16.8, "Sn": 20.6, "B": 6.9}}, "ground_state": {"method": "r²SCAN", "program": "our DFT code", "energy_above_hull_meV_per_atom": 11, "magnetic_order": "none"}, "run_times": {"this_property": ["Our DFT code, r²SCAN single point with Bader charges (13 atoms, 576 k-points): 52 s on 4 vCPUs (AMD EPYC)."]}}